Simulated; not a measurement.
{"material": "amorphous Ta₀.₉Hf₀.₁O₂.₄₅ on monolayer MoS₂", "family": "amorphous insulators on monolayer channels", "design": {"channel": "MoS2", "host": "Ta", "guest": "Hf", "share": 0.1, "nitrogen": 0}, "what": "one periodic stack of amorphous Ta₀.₉Hf₀.₁O₂.₄₅ and monolayer MoS₂, with two interfaces", "formula": "Hf3Mo12Ta28H8O80S24", "method": "A stack is periodic, with one perfect trigonal prismatic sheet of 12 formula units between the two faces of a film of the insulator. The film was melted and quenched alone by the learned potential PET-MAD, with every mass set to 25 u, and four hydrogens on each face, which extra anions balance (two H₂O in an oxide). Restraints kept it within 21 Å, the anions apart, and each hydrogen on an anion near its face. That potential, with D3's dispersion, laid the sheet on the film and set the stack's height. Then r²SCAN+rVV10 relaxed its atoms for up to about eight steps at Γ, and r²SCAN at one other k-point lined up the sheet and the film's middle by the potentials at their atoms. The insulator's edges are medians over 6 cells of the glass alone, which PET-MAD quenched and r²SCAN relaxed. They are from PBE0 with 1/ε∞ of exact exchange, in one snapshot of PET-MAD's zero-point and 300 K vibrations. The sheet is cut from the 2H crystal, as r²SCAN+rVV10 relaxes that. Its edges are the free sheet's in HSE06, each moved as spin–orbit coupling moves r²SCAN's. The code is our DFT code, but for the crystal, the spin–orbit shifts and the glass's ε∞, which are VASP's.", "check_against_measurements": {"summary": "This method failed its check, against 20 barriers for holes by photoemission on MoS₂ and WS₂ of one or more layers. A change of insulator was 1.31 eV off (root mean square), where 0.5 was allowed and predicting no change gives 1.28. The values were 1.0 eV off, and the worst, one each of TiO₂ and ZnO, 2.5 eV. Three changes of channel on silica were 0.95 eV off, against 0.57. Six conduction edges by internal photoemission were from 0.4 eV too low to 1.4 eV too high. These figures are from before hydrogen was tethered to the anions in the melt. The channel's gap, which the barrier for electrons subtracts, is unchecked, as are the density, the permittivity and the bonds.", "properties": {}}, "caveats": ["The barriers rest on the dipoles of the film's faces, which the potential and the assumed amount of hydrogen set, and the standard errors leave that out. The potential feels no long-range field, and nothing keeps a film unpolarised. So a stack's barriers are for the film's middle, between faces whose own can differ by 2 eV. An insulator that is grown on a sheet may meet it quite differently, and its screening of the sheet's gap isn't included.", "A stack has a gap if r²SCAN gives it over 0.3 eV at its one k-point. The others are averaged in, and the mean is unsound if they are the majority.", "By our own rule, a cell is partly crystallised if its cations' strongest Bragg peak is over half a perfect crystal's. Glassy ones have 0.15 to 0.4 of it, and some lie between.", "The hybrid's gaps of these glasses can miss those of real films by about 2 eV either way. Silica's is 9.9 eV against a measured 8.9 (Afanas'ev and Stesmans, 2000).", "The quick quench leaves defects in some films, such as molecules of water, or silicon with under four anions."], "this_stack": {"electron_barrier_ev": 1.274, "hole_barrier_ev": 2.269, "r2scan_gap_at_one_k_point_ev": 2.122}, "mean_of_all_stacks": {"electron_barrier_ev": 1.193, "hole_barrier_ev": 2.344, "percent_with_a_gap": 100.0}, "partly_crystallised": false, "strongest_bragg_peak_of_the_cations": 0.248, "closest_pair_across_without_hydrogen": {"atoms": "S–O", "angstrom": 3.06}, "hydrogens_on_no_anion": 0, "oxygens_with_two_or_more_hydrogens": 1, "quench_ps": 14.4, "structure_from_learned_potential": {"lattice_angstrom": [[11.0, 0.0, 0.0], [-5.5, 9.526, 0.0], [0.0, 0.0, 25.314]], "sites_fractional": [["Mo", 0.1594, 0.6413, 0.0718], ["S", 0.8225, 0.3046, 0.0114], ["S", 0.8254, 0.3072, 0.134], ["Mo", 0.326, 0.9742, 0.0724], ["S", 0.9925, 0.6395, 0.011], ["S", 0.9916, 0.6406, 0.1327], ["Mo", 0.1587, 0.1406, 0.0716], ["S", 0.8255, 0.8076, 0.0102], ["S", 0.8255, 0.8069, 0.1333], ["Mo", 0.3278, 0.4748, 0.0717], ["S", 0.991, 0.1394, 0.0103], ["S", 0.9918, 0.1398, 0.1332], ["Mo", 0.4927, 0.8077, 0.0722], ["S", 0.1583, 0.4724, 0.0109], ["S", 0.1599, 0.4737, 0.1321], ["Mo", 0.4928, 0.3075, 0.0721], ["S", 0.1602, 0.974, 0.0105], ["S", 0.158, 0.9742, 0.1333], ["Mo", 0.6593, 0.6413, 0.0717], ["S", 0.3268, 0.3079, 0.0106], ["S", 0.3255, 0.3078, 0.1331], ["Mo", 0.8249, 0.973, 0.072], ["S", 0.4932, 0.642, 0.0104], ["S", 0.4934, 0.6414, 0.1332], ["Mo", 0.6586, 0.1396, 0.0731], ["S", 0.3267, 0.8085, 0.0107], ["S", 0.3254, 0.8072, 0.1336], ["Mo", 0.8248, 0.4726, 0.0721], ["S", 0.4935, 0.1403, 0.0114], ["S", 0.4922, 0.1415, 0.1341], ["Mo", 0.9917, 0.8072, 0.0717], ["S", 0.659, 0.474, 0.0104], ["S", 0.6591, 0.4752, 0.1332], ["Mo", 0.9901, 0.3051, 0.0719], ["S", 0.6587, 0.9743, 0.011], ["S", 0.6592, 0.9729, 0.1339], ["O", 0.42, 0.4023, 0.449], ["Ta", 0.0584, 0.831, 0.8538], ["O", 0.4075, 0.0858, 0.4948], ["O", 0.0515, 0.2071, 0.7341], ["Ta", 0.4322, 0.4798, 0.5274], ["O", 0.2475, 0.6116, 0.8946], ["O", 0.4504, 0.1251, 0.7618], ["O", 0.7757, 0.5382, 0.2635], ["O", 0.5821, 0.0686, 0.67], ["Ta", 0.6748, 0.4636, 0.326], ["Ta", 0.016, 0.7066, 0.7167], ["Ta", 0.498, 0.93, 0.6162], ["O", 0.1411, 0.2428, 0.3688], ["Ta", 0.0291, 0.6448, 0.5702], ["O", 0.4034, 0.7633, 0.6547], ["O", 0.774, 0.7345, 0.6086], ["O", 0.7116, 0.3339, 0.6131], ["Ta", 0.2404, 0.9425, 0.5227], ["O", 0.3773, 0.0309, 0.2625], ["O", 0.9731, 0.8005, 0.3666], ["O", 0.1659, 0.8887, 0.4538], ["O", 0.2117, 0.5026, 0.6869], ["Ta", 0.2354, 0.1652, 0.8619], ["O", 0.3333, 0.5748, 0.4928], ["O", 0.2258, 0.8207, 0.851], ["O", 0.8608, 0.9399, 0.5364], ["O", 0.0554, 0.6123, 0.4296], ["O", 0.89, 0.187, 0.5437], ["O", 0.7863, 0.1364, 0.8595], ["O", 0.0151, 0.4866, 0.2377], ["Ta", 0.7985, 0.304, 0.5549], ["Ta", 0.9855, 0.6158, 0.276], ["O", 0.9958, 0.5425, 0.7429], ["O", 0.7575, 0.0476, 0.4505], ["Ta", 0.3304, 0.9431, 0.7874], ["O", 0.2083, 0.0152, 0.8086], ["Ta", 0.405, 0.276, 0.7344], ["Ta", 0.2225, 0.5736, 0.4388], ["O", 0.1822, 0.0735, 0.5423], ["O", 0.5926, 0.3423, 0.7063], ["O", 0.3524, 0.9441, 0.5861], ["Hf", 0.8729, 0.4179, 0.4149], ["O", 0.265, 0.9589, 0.3496], ["O", 0.7413, 0.3216, 0.4861], ["O", 0.8393, 0.9663, 0.6914], ["O", 0.2267, 0.3371, 0.5406], ["O", 0.5905, 0.703, 0.6966], ["O", 0.2264, 0.8276, 0.733], ["O", 0.0233, 0.8173, 0.5517], ["O", 0.0095, 0.8834, 0.6872], ["O", 0.6154, 0.6426, 0.5206], ["O", 0.94, 0.6775, 0.8965], ["O", 0.0642, 0.9897, 0.8862], ["O", 0.6117, 0.2556, 0.8604], ["O", 0.5494, 0.1004, 0.4101], ["Ta", 0.1238, 0.4258, 0.8755], ["O", 0.6167, 0.8709, 0.5856], ["O", 0.5176, 0.9538, 0.3367], ["O", 0.132, 0.6789, 0.3292], ["O", 0.6442, 0.1028, 0.5626], ["O", 0.5305, 0.8865, 0.4932], ["O", 0.3472, 0.2877, 0.8038], ["O", 0.035, 0.139, 0.4677], ["O", 0.0478, 0.1438, 0.6192], ["O", 0.5011, 0.9512, 0.8124], ["O", 0.8901, 0.3142, 0.6712], ["O", 0.8686, 0.5024, 0.3447], ["O", 0.3663, 0.1721, 0.9031], ["Ta", 0.7797, 0.7738, 0.6788], ["O", 0.8563, 0.2519, 0.3775], ["O", 0.9809, 0.7719, 0.7885], ["Ta", 0.8148, 0.7356, 0.5334], ["Ta", 0.8004, 0.8047, 0.3885], ["O", 0.192, 0.731, 0.5303], ["O", 0.0521, 0.388, 0.4411], ["Ta", 0.0451, 0.0773, 0.6858], ["Hf", 0.0397, 0.386, 0.7266], ["O", 0.9867, 0.4533, 0.5617], ["O", 0.6223, 0.8079, 0.3975], ["O", 0.8316, 0.7645, 0.4565], ["Ta", 0.9616, 0.1728, 0.4053], ["Ta", 0.3376, 0.3604, 0.38], ["O", 0.4666, 0.4226, 0.3262], ["O", 0.4234, 0.5319, 0.6012], ["O", 0.1841, 0.297, 0.8911], ["O", 0.7537, 0.2386, 0.7581], ["O", 0.6726, 0.4045, 0.4047], ["O", 0.4076, 0.4382, 0.7092], ["O", 0.3027, 0.5177, 0.3861], ["Ta", 0.4029, 0.5848, 0.6679], ["Ta", 0.7002, 0.26, 0.6849], ["O", 0.0606, 0.7776, 0.242], ["Ta", 0.6555, 0.1412, 0.82], ["Ta", 0.7214, 0.9958, 0.526], ["Ta", 0.4545, 0.1002, 0.346], ["Ta", 0.1316, 0.7953, 0.3864], ["Hf", 0.524, 0.2742, 0.4615], ["O", 0.3369, 0.7777, 0.4162], ["O", 0.9466, 0.3666, 0.9029], ["Ta", 0.5429, 0.9144, 0.4207], ["O", 0.702, 0.6461, 0.3471], ["O", 0.5782, 0.2623, 0.3073], ["O", 0.1036, 0.419, 0.8051], ["O", 0.3922, 0.2074, 0.3916], ["Ta", 0.0748, 0.1614, 0.5418], ["O", 0.8379, 0.5728, 0.5401], ["O", 0.5066, 0.3601, 0.5309], ["O", 0.2499, 0.1441, 0.6968], ["O", 0.0506, 0.6734, 0.6431], ["O", 0.8165, 0.6374, 0.7085], ["O", 0.8887, 0.9985, 0.3689], ["H", 0.4747, 0.88, 0.3109], ["H", 0.4198, 0.0807, 0.23], ["H", 0.2802, 0.9572, 0.2559], ["H", 0.0801, 0.5004, 0.2097], ["H", 0.5261, 0.2344, 0.8806], ["H", 0.8713, 0.2672, 0.8893], ["H", 0.8913, 0.5775, 0.9008], ["H", 0.2551, 0.6985, 0.8801]]}, "structure_after_r2scan": {"lattice_angstrom": [[11.0, 0.0, 0.0], [-5.5, 9.526, 0.0], [0.0, 0.0, 25.314]], "sites_fractional": [["Mo", 0.1373, 0.596, 0.0742], ["S", 0.8014, 0.26, 0.013], ["S", 0.8043, 0.2619, 0.1364], ["Mo", 0.3033, 0.9285, 0.0747], ["S", 0.9699, 0.5942, 0.0129], ["S", 0.9698, 0.5954, 0.1357], ["Mo", 0.137, 0.0956, 0.0738], ["S", 0.804, 0.762, 0.0124], ["S", 0.8042, 0.762, 0.136], ["Mo", 0.305, 0.4289, 0.0741], ["S", 0.9697, 0.095, 0.012], ["S", 0.9705, 0.0953, 0.1356], ["Mo", 0.4703, 0.7618, 0.0744], ["S", 0.1379, 0.4291, 0.0124], ["S", 0.1377, 0.4282, 0.1349], ["Mo", 0.4703, 0.2622, 0.0743], ["S", 0.1376, 0.9284, 0.0123], ["S", 0.1363, 0.9295, 0.1358], ["Mo", 0.6376, 0.5954, 0.0742], ["S", 0.3043, 0.2625, 0.0126], ["S", 0.3034, 0.2618, 0.1359], ["Mo", 0.8038, 0.9284, 0.0742], ["S", 0.4712, 0.5959, 0.0124], ["S", 0.471, 0.5952, 0.136], ["Mo", 0.637, 0.0947, 0.075], ["S", 0.3041, 0.7632, 0.0128], ["S", 0.3034, 0.7617, 0.1363], ["Mo", 0.8032, 0.4277, 0.0745], ["S", 0.4706, 0.095, 0.013], ["S", 0.4702, 0.0958, 0.1362], ["Mo", 0.9705, 0.762, 0.0742], ["S", 0.6371, 0.4283, 0.0124], ["S", 0.637, 0.4287, 0.1361], ["Mo", 0.9695, 0.2612, 0.0739], ["S", 0.6367, 0.9287, 0.0127], ["S", 0.6372, 0.9276, 0.1363], ["O", 0.4299, 0.4179, 0.4448], ["Ta", 0.0703, 0.8533, 0.8553], ["O", 0.4116, 0.1013, 0.4932], ["O", 0.0489, 0.2239, 0.732], ["Ta", 0.4337, 0.4935, 0.5242], ["O", 0.2453, 0.6233, 0.8948], ["O", 0.4564, 0.1447, 0.7609], ["O", 0.8026, 0.547, 0.2642], ["O", 0.5909, 0.0856, 0.6705], ["Ta", 0.6896, 0.4711, 0.3247], ["Ta", 0.0167, 0.7275, 0.7181], ["Ta", 0.5046, 0.9489, 0.6162], ["O", 0.1539, 0.255, 0.363], ["Ta", 0.034, 0.6629, 0.5711], ["O", 0.4039, 0.78, 0.6529], ["O", 0.7775, 0.7463, 0.6082], ["O", 0.7107, 0.3479, 0.6105], ["Ta", 0.2471, 0.96, 0.5242], ["O", 0.3749, 0.032, 0.2639], ["O", 0.982, 0.8056, 0.367], ["O", 0.1703, 0.8979, 0.4558], ["O", 0.214, 0.5198, 0.6889], ["Ta", 0.2474, 0.1894, 0.8615], ["O", 0.3397, 0.5867, 0.4858], ["O", 0.2359, 0.8392, 0.8503], ["O", 0.8667, 0.9555, 0.5361], ["O", 0.0613, 0.6199, 0.4346], ["O", 0.8959, 0.2028, 0.5408], ["O", 0.7952, 0.1529, 0.8547], ["O", 0.0417, 0.4819, 0.2461], ["Ta", 0.8053, 0.3208, 0.5545], ["Ta", 0.009, 0.6146, 0.2797], ["O", 0.997, 0.5621, 0.7426], ["O", 0.7579, 0.0554, 0.4497], ["Ta", 0.3373, 0.9604, 0.7867], ["O", 0.22, 0.0354, 0.8096], ["Ta", 0.4063, 0.2913, 0.732], ["Ta", 0.234, 0.5876, 0.4305], ["O", 0.184, 0.0881, 0.5417], ["O", 0.5964, 0.3596, 0.7044], ["O", 0.365, 0.9751, 0.5874], ["Hf", 0.8828, 0.4233, 0.4157], ["O", 0.2709, 0.964, 0.3513], ["O", 0.7467, 0.3332, 0.4853], ["O", 0.8386, 0.9851, 0.6865], ["O", 0.2284, 0.3501, 0.535], ["O", 0.5887, 0.718, 0.6944], ["O", 0.228, 0.8459, 0.7325], ["O", 0.0269, 0.8326, 0.5516], ["O", 0.0094, 0.9024, 0.6878], ["O", 0.6187, 0.6573, 0.5196], ["O", 0.9591, 0.7022, 0.8998], ["O", 0.08, 0.0145, 0.8873], ["O", 0.6263, 0.2761, 0.8591], ["O", 0.5557, 0.1114, 0.4091], ["Ta", 0.1202, 0.4382, 0.8763], ["O", 0.6205, 0.8849, 0.5855], ["O", 0.5251, 0.9607, 0.3369], ["O", 0.1459, 0.6744, 0.3375], ["O", 0.6519, 0.1177, 0.5626], ["O", 0.5338, 0.8955, 0.4929], ["O", 0.3496, 0.3077, 0.8007], ["O", 0.038, 0.148, 0.4642], ["O", 0.0554, 0.1663, 0.6169], ["O", 0.5108, 0.9726, 0.8101], ["O", 0.8962, 0.3379, 0.6669], ["O", 0.8821, 0.5081, 0.3461], ["O", 0.3842, 0.2038, 0.9011], ["Ta", 0.7792, 0.7907, 0.6775], ["O", 0.8596, 0.2549, 0.3768], ["O", 0.9877, 0.7933, 0.7905], ["Ta", 0.8169, 0.7484, 0.5323], ["Ta", 0.8078, 0.813, 0.3865], ["O", 0.2049, 0.7553, 0.5367], ["O", 0.0653, 0.3972, 0.4331], ["Ta", 0.0452, 0.0961, 0.6836], ["Hf", 0.0361, 0.4028, 0.7263], ["O", 0.9922, 0.4711, 0.5604], ["O", 0.631, 0.8175, 0.3961], ["O", 0.836, 0.7776, 0.4555], ["Ta", 0.9782, 0.1863, 0.4002], ["Ta", 0.3516, 0.3752, 0.3751], ["O", 0.4821, 0.4333, 0.3221], ["O", 0.4169, 0.5467, 0.5973], ["O", 0.1912, 0.3179, 0.8901], ["O", 0.7687, 0.2639, 0.7551], ["O", 0.6824, 0.415, 0.4029], ["O", 0.4095, 0.4509, 0.7036], ["O", 0.3184, 0.5326, 0.3785], ["Ta", 0.4014, 0.5994, 0.6651], ["Ta", 0.705, 0.2792, 0.6831], ["O", 0.0978, 0.7798, 0.2481], ["Ta", 0.6656, 0.162, 0.8168], ["Ta", 0.724, 0.0079, 0.5258], ["Ta", 0.4602, 0.107, 0.3446], ["Ta", 0.1401, 0.8036, 0.3896], ["Hf", 0.5292, 0.2879, 0.459], ["O", 0.3441, 0.792, 0.416], ["O", 0.9458, 0.38, 0.9072], ["Ta", 0.5576, 0.9294, 0.4203], ["O", 0.7137, 0.6534, 0.3452], ["O", 0.5884, 0.2698, 0.3063], ["O", 0.0919, 0.4291, 0.8061], ["O", 0.4006, 0.2186, 0.3886], ["Ta", 0.0755, 0.1752, 0.5392], ["O", 0.8424, 0.5887, 0.5384], ["O", 0.5079, 0.3742, 0.5283], ["O", 0.2494, 0.1577, 0.6959], ["O", 0.0454, 0.6887, 0.6442], ["O", 0.8168, 0.6587, 0.7112], ["O", 0.8986, 0.0066, 0.3665], ["H", 0.4769, 0.8817, 0.3134], ["H", 0.4191, 0.0679, 0.2298], ["H", 0.2797, 0.9494, 0.2589], ["H", 0.0971, 0.4843, 0.2161], ["H", 0.5393, 0.259, 0.8776], ["H", 0.8706, 0.2864, 0.8929], ["H", 0.9052, 0.6032, 0.9068], ["H", 0.2567, 0.7116, 0.88]]}, "definitions": "The barrier for holes is the channel's valence edge less the insulator's, and that for electrons is the insulator's conduction edge less the channel's. By our own rule, the glass's valence edge passes over one filled level for every 20 anions, which in oxides usually puts it 0.2 to 0.7 eV under the highest, and with nitrogen can put it further. Its conduction edge passes over up to as many empty levels that are spread over fewer than ten atoms.", "run_times": ["r²SCAN and HSE06 on the channel in our DFT code, 2 runs (3 to 12 atoms): 8 to 30 s each on 16 vCPUs (AMD EPYC, Intel Xeon).", "melt, quench and vibrations of the glass with PET-MAD, 6 runs (100 atoms): 1,590 to 1,985 s each on 4 vCPUs (AMD EPYC).", "r²SCAN relaxation of the glass in our DFT code, 6 runs (100 atoms): 165 to 435 s each on 16 vCPUs (AMD EPYC, Intel Xeon).", "levels of the glass in our DFT code, once with HSE06 and twice with dielectric-dependent PBE0, 6 runs (100 atoms): 236 to 501 s each on 16 vCPUs (AMD EPYC).", "melt and quench of the film with PET-MAD, 16 runs (119 atoms): 1,357 to 2,271 s each on 4 vCPUs (AMD EPYC, Intel Xeon).", "relaxation of the sheet on the film with PET-MAD and D3, 16 runs (155 atoms): 177 to 1,495 s each on 4 vCPUs (AMD EPYC, Intel Xeon).", "r²SCAN+rVV10 relaxation of the stack in our DFT code, 16 runs (155 atoms): 76 to 214 s each on 16 vCPUs (AMD EPYC, Intel Xeon)."]}